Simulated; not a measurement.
{"formula": "GdAgSeS", "space_group": "P2_1", "property": "band gap", "method": {"name": "HSE06, without phonons or spin–orbit coupling", "program": "dft", "known_error": "In our tests on 80 compounds of Cu or Ag, HSE06 missed the measured gap by 0.35 eV on average, and was usually too narrow."}, "notes": ["Whether the gap is direct is judged in the zone of the magnetic cell, which is twice as large as the crystal's primitive cell and folds its bands.", "HSE06 with spin–orbit coupling isn't set up here for magnets.", "The remaining notes are on the crystal's structure and ground state.", "r²SCAN can choose the wrong magnetic order, or give one to a crystal that really has none."], "structure": {"cell": {"a": 4.237, "b": 6.705, "c": 6.702, "beta": 91.21}, "sites": [["Ag", "2a", 0.0014, 0, 0.2511], ["Gd", "2a", 0.2296, 0.5073, 0.2651], ["Se", "2a", 0.2749, 0.8026, 0.9506], ["S", "2a", 0.2565, 0.2054, 0.5491]], "relaxed_in": "r²SCAN", "starting_structure": "a calculated one from the Open Quantum Materials Database"}, "values": {"band_gap_eV": 1.94, "gap_type": "direct", "least_direct_gap_eV": 1.94, "band_gap_with_spin_orbit_eV": null}, "ground_state": {"method": "r²SCAN", "program": "dft", "energy_above_hull_meV_per_atom": 17, "band_gap_eV": 1.45, "magnetic_order": "antiferromagnetic"}, "run_times": {"this_property": ["HSE06 single point with band energies (16 atoms, 3×3×3 k-mesh, bands at 7 k-points, spin-polarised): 92 s on 16 vCPUs (Intel Xeon).", "PBEsol+U single point (16 atoms, 8 k-points, spin-polarised): 8 s on 4 vCPUs (AMD EPYC).", "HSE06 single point (16 atoms, 3×3×3 k-mesh, spin-polarised): 83 s on 16 vCPUs (Intel Xeon).", "Together these used 47 vCPU-minutes."]}}